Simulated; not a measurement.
{"property": "how strain changes a point defect's energies", "host": "rock-salt TiC", "formula": "TiC", "defect": "Sb on a site of Ti", "symbol": "Sb_Ti", "method": "Plane-wave PAW DFT, in a supercell of 128 sites with 6×6×6 k-points, Methfessel–Paxton smearing of 0.2 eV and the defect's own symmetry, at 0 K and without vibrations, dispersion or spin–orbit coupling. It started on that site and was rattled and relaxed, and no other site was searched. PBEsol relaxed the atoms to 0.005 eV/Å without strain, and to 0.01 at each strain of the series. r²SCAN and RPBE each moved the atoms again, without strain. Each method has its own lattice and elastic constants, and its cutoff's middle is 390 eV in PBEsol, 450 eV in r²SCAN and 390 eV in RPBE. Each relaxed cell was searched for lower electronic states of that symmetry. A strained one starts from the unstrained structure and magnetic order, so another form may come lower under strain. Dipoles come from the stress less the perfect supercell's, averaged over the defect's own symmetry.", "known_error": "On about 4×4×4 k-points the main method (PBEsol, or RPBE in Fe, Co and Ni) missed 63 measured volumes of solutes and vacancies in elemental metals by just over 25% of their mean size on average, with every clear sign right, which narrowly fails a mark that was set beforehand. It was worst in iron and for both vacancies that were checked, whose contractions came out about twice the measured ones. No compound was checked. The series' departures from straight lines depend on the k-mesh, and are unsure.", "definitions": "Strain and stress are positive in tension. The conventional cell's a lies along x and its b in the plane of x and y, and tensors are listed as xx, yy, zz, yz, xz and xy. The elastic dipole is minus the formation energy's slope in the strain, with the atoms' chemical potentials fixed. The relaxation volume is that energy's slope in the pressure, where 1 Å³ is 6.24 meV/GPa. It's the crystal's change of volume at a fixed number of sites. An atom's listed neighbours are only its nearest, and may leave out bonds that are over about a tenth longer. Under biaxial strain the crystal is a film on the named plane with a free face, and under uniaxial stress a bar along the named direction with free sides, both by linear elasticity.", "notes": [], "host_crystal": {"space_group": "Fm-3m", "a_b_c_Å": {"PBEsol": [4.293, 4.293, 4.293], "r²SCAN": [4.327, 4.327, 4.327], "RPBE": [4.359, 4.359, 4.359]}, "volume_per_atom_Å3": {"PBEsol": 9.89, "r²SCAN": 10.13, "RPBE": 10.36}, "bulk_modulus_GPa": {"PBEsol": 268, "r²SCAN": 263, "RPBE": 238}, "elastic_constants_in_PBEsol_GPa": {"C11": 556, "C12": 124, "C44": 173}}, "structure_in_PBEsol": {"point_group_within_0.04_Å": "m-3m", "in_words": "One Sb has 6 C at 2.20 Å, and lies on a site of Ti, which in the perfect crystal has 6 neighbours at a mean 2.15 Å.", "nearest_atoms_Å": ["Sb 0.00 0.00 0.00", "C 2.20 0.00 0.00", "C 0.00 0.00 -2.20", "C 0.00 0.00 2.20", "C 0.00 -2.20 0.00", "C 0.00 2.20 0.00", "C -2.20 0.00 0.00"]}, "Bader_charges_and_volumes_in_PBEsol": "Sb +1.86 e and 11.5 Å³; the perfect host's C -1.66 e and 11.8 Å³; the perfect host's Ti +1.66 e and 8.0 Å³", "elastic_dipole_eV": {"PBEsol": [10.1, 10.1, 10.1, 0.0, 0.0, 0.0], "r²SCAN": [9.4, 9.4, 9.4, 0.0, 0.0, 0.0], "RPBE": [9.4, 9.4, 9.4, 0.0, 0.0, 0.0]}, "relaxation_volume_Å3": {"PBEsol": 6.0, "r²SCAN": 5.7, "RPBE": 6.3}, "slopes_of_the_formation_energy": {"meV_per_%_of_biaxial_strain": {"(0 0 1)": {"PBEsol": -157, "r²SCAN": -141, "RPBE": -142}}, "meV_per_%_of_strain_under_uniaxial_stress": {"[1 0 0]": {"PBEsol": -64, "r²SCAN": -57, "RPBE": -57}}}, "agreement_of_the_methods": "Each of the defect's volumes and slopes has 3 methods. Of the 3 that aren't close to zero, they agree on every sign, and their range is a median 10% of the largest size.", "series_in_PBEsol": {"hydrostatic_pressure": {"volume_change_%": [-1.5, 0.0, 1.5], "pressure_GPa": [4.15, 0.0, -3.89], "defect": {"change_in_formation_energy_meV": [153, 0, -150], "mean_distance_from_Sb_to_its_6_nearest_C_Å": [2.187, 2.197, 2.208]}}, "biaxial_strain_on_(0 0 1)": {"strain_%": [-2.0, -1.0, 0.0, 1.0, 2.0], "stress_GPa": [-14.02, -6.61, 0.0, 5.9, 11.16], "volume_change_per_unit_strain": 1.55, "defect": {"change_in_formation_energy_meV": [327, 160, 0, -155, -307], "mean_distance_from_Sb_to_its_6_nearest_C_Å": [2.176, 2.187, 2.197, 2.208, 2.22]}}, "uniaxial_stress_along_[1 0 0]": {"strain_%": [-1.0, 0.0, 1.0], "stress_GPa": [-5.38, 0.0, 4.84], "volume_change_per_unit_strain": 0.64, "defect": {"change_in_formation_energy_meV": [65, 0, -63], "mean_distance_from_Sb_to_its_6_nearest_C_Å": [2.193, 2.197, 2.202]}}}, "run_times": ["PBEsol relaxation, in the DFT code (128 atoms): 19 s on 32 vCPUs (AMD EPYC).", "PBEsol relaxation and search for lower states of the perfect supercell, in the DFT code (128 atoms): 54 s on 32 vCPUs (AMD EPYC).", "PBEsol relaxation and search for lower states, in the DFT code (128 atoms): 209 s on 32 vCPUs (AMD EPYC).", "PBEsol relaxations and searches for lower states under strain of the perfect supercell, in the DFT code, 3 runs (128 atoms): 163 to 793 s each on 32 vCPUs (AMD EPYC).", "PBEsol relaxations and searches for lower states under strain, in the DFT code, 3 runs (128 atoms): 467 to 1,302 s each on 32 vCPUs (AMD EPYC, Intel Xeon).", "r²SCAN relaxation and search for lower states of the perfect supercell, in the DFT code (128 atoms): 128 s on 32 vCPUs (AMD EPYC).", "r²SCAN relaxation and search for lower states, in the DFT code (128 atoms): 498 s on 32 vCPUs (Intel Xeon).", "RPBE relaxation and search for lower states of the perfect supercell, in the DFT code (128 atoms): 79 s on 32 vCPUs (AMD EPYC).", "RPBE relaxation and search for lower states, in the DFT code (128 atoms): 200 s on 32 vCPUs (Intel Xeon)."]}